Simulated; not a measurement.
{"step": "NiCp2* → Ni(cyclo[CCHCHCHCH])(Cp)* + H*", "covered_by": "(Cp)*, 2 in the cell, or 1.3 a nm²", "abbreviations": {"Cp": "cyclopentadienyl, C5H5"}, "face": "NiSi(111)", "about": "Part of a network of reactions for the thermal atomic layer deposition of NiSi on itself. The slab was cut from the crystal at rev-vdW-DF2's lattice (a = 5.156, b = 3.364, c = 5.600 Å), and is 8.2 Å thick, with its lowest 57% of atoms held and Ni and Si outermost. In rev-vdW-DF2 it had the lowest surface energy, by only 1 to 3%, of 39 endings of 9 low-index faces that aren't polar, each in its smallest cell, at chemical potentials midway between those of the film's equilibria with its two neighbouring solids. In rev-vdW-DF2's tests of this slab with Cl, CO and an adatom, a finer k-mesh than the energies' moved an energy of adsorption by up to 0.01 eV (0.8%), a wider cell (where the site was the same) by 0.009 eV (0.7%), and more held layers by 0.03 eV (2.3%), where the percentages are of those energies' mean size.", "method": "Plane-wave PAW DFT in our DFT code. rev-vdW-DF2 made the structures and vibrations, from starts that learned potentials proposed, and r²SCAN+rVV10, optB88-vdW and RPBE are single points on those structures. optB88-vdW is close kin to rev-vdW-DF2, so their agreement shows little. RPBE has no dispersion, so it binds large fragments too weakly, to the slab and to each other. A star marks what is adsorbed. Energies are electronic, with no zero-point energy unless they say so. PET-MAD ran with D3 dispersion. The slab is Ni56Si64, with its lowest 68 atoms held, in a cell of 1.54 nm² by 27.5 Å, with a dipole correction. Its k-mesh is 2×2 shifted for structures and 3×3 shifted for energies, which are extrapolated from a Gaussian smearing of 0.2 eV. Each energy had a search for lower electronic states. rev-vdW-DF2's also tested for a magnet, and the other methods have spin only where it found one. In a bond or a structure the slab's atoms are marked (s) and the layer's (l), and z is from the slab's highest atom under the layer alone. Atoms count as bonded within 1.22 times the sum of their covalent radii plus 0.1 Å, and hollows of different stacking aren't told apart. Wavenumbers are with the slab held still, so by the reduced mass the stretch of a bond to one of its atoms is too low, by up to about half where that atom is much the lighter. The layer is held still too, so the stretch of a heavy atom's bond to one of its light atoms can be several times too low. The layer's copies are spectators, and whatever the equation names is added to them. Every structure has that same count, which stay whole on the slab but are arranged anew, and its energy is taken against the layer alone, as its own search arranged it, which needn't be the lowest way. What is added can squeeze the spectators into the rest of a small cell, which can cost more than on a wide face at this coverage. Only a metal atom that is added, bare or in a complex, may bond to spectators, and not if one of its ligands is their like. Any other bond to one counts as another species, and so as another step. Whether such a layer would form, or last at a process's temperature, isn't tested here. Each reactant and product is at its lowest found, in a cell of its own with the whole layer. But NiCp2* was sought by landing the free molecule, so a lower form may lie behind a barrier. A path may pass through such a form, and the values still count from the given one.", "the_layer_alone_in_rev-vdW-DF2": {"copies_by_their_bonds": {"C to 1 Si (×3)": 2}}, "search": "The learned potential PET-MAD began 18 scans and 40 guesses with the bonds half made, tried tops in 64 further arrangements of the spectators, and refined the lowest. DFT tried 2 of its lowest paths, and a lower one may exist. Moves between sites, of the spectators too, are taken to be faster than the step.", "known_errors": ["Against 15 barriers of small molecules on Ru, Rh, Ir and NiAl, derived from measurements (three are those of functionals that match molecular beams, one of them RPBE), the mean absolute error was 0.41 eV (46% of the mean size) in rev-vdW-DF2, 0.50 (55%) in r²SCAN+rVV10, 0.35 (39%) in optB88-vdW and 0.16 (18%) in RPBE. On average rev-vdW-DF2 put the 7 from the gas 0.56 eV (77%) too low, the 5 splittings on the surface 0.29 eV (31%) too low and the 3 recombinations 0.28 eV (22%) too high. In rev-vdW-DF2, 29 differences between them of over 0.2 eV (0.87 on average) were 58% off, and 86% had the right sign. So rev-vdW-DF2 missed our pass mark (0.2 eV and 25%, with differences under 50% off and 85% right in sign). RPBE met it. Trends between faces are barely tested. No measured case had a halogen, a precursor or a large ligand, or was on Mo or a silicide.", "In all 26 whole reactions that were checked against tabulated enthalpies (of metal halides, carbonyls and RuO₄), all four methods put the way from the gaseous precursor to the film too far uphill, by a mean 1.6 to 1.9 eV a molecule (47% to 57% of the mean size). Their spread doesn't show this error, and how it's shared among the steps is unknown.", "That check is of clean faces. Among spectators only two values were checked, water's binding among O on Ru and CO's barrier to burning among O on Rh (with 0.44 of a layer, against the measured 0.5), and the mean absolute error was 0.18 eV (20% of the mean size) in rev-vdW-DF2, 0.33 (37%) in r²SCAN+rVV10, 0.18 (21%) in optB88-vdW and 0.27 (30%) in RPBE. These are too few for a pass.", "A lower arrangement may exist. A fragment that is no step's reactant has seldom had such a start.", "Of 161 random states and tops on covered faces, a search twice as long from another seed found one lower by over 0.1 eV for 29 (18%), by 1.12 eV at most, and only a higher one for 25. It found one for 1 of the 2 that had none.", "In 14 random cases with no spin in the narrower cells, VASP's r²SCAN+rVV10 gave the saddles' heights over their two ends within 0.008 eV of this program's on average (1.0% of their mean size), and 0.04 eV at worst."], "outcome": "The top is a saddle that was converged on DFT's forces, with a negative curvature along its mode. DFT relaxations from its two sides gave the structures before and after it. Those could stop at 0.05 eV/Å, so either may be a shelf and no true minimum.", "top_above_the_reactants_eV": {"covered": {"rev-vdW-DF2": 0.84, "r²SCAN+rVV10": 0.71, "optB88-vdW": 0.73, "RPBE": 0.93, "range": "0.22 eV, 27% of their mean size (0.13 eV without RPBE)"}, "clean": {"rev-vdW-DF2": 0.97, "r²SCAN+rVV10": 0.92, "optB88-vdW": 0.99, "RPBE": 1.13}}, "top_above_the_free_molecule_eV": {"covered": {"rev-vdW-DF2": -0.69, "r²SCAN+rVV10": -0.68, "optB88-vdW": -0.84, "RPBE": 0.62, "range": "1.46 eV, 206% of their mean size (0.16 eV without RPBE)", "signs": "differ, but only by RPBE's"}, "clean": {"rev-vdW-DF2": -0.93, "r²SCAN+rVV10": -0.85, "optB88-vdW": -0.92, "RPBE": 0.46}}, "rise_of_the_top_from_the_clean_face_eV": {"rev-vdW-DF2": 0.24, "r²SCAN+rVV10": 0.17, "optB88-vdW": 0.08, "RPBE": 0.16, "range": "0.16 eV, 98% of their mean size (0.16 eV without RPBE)", "signs": "agree"}, "rates": {"about": "By transition-state theory, at kT/h over the highest in free energy of the top and the two sides, with no tunnelling, diffusion or count of equivalent paths. Where two fragments meet, a constant is per site, and is to be multiplied by both coverages. The adsorbate's atoms vibrate harmonically on a rigid slab, with imaginary modes and those under 50 cm⁻¹ raised to that, which understates the entropy of what is loosely bound. They leave out the layer's own vibrations and the entropy of its arrangements. The products apart have no energy here, so no rise to them is counted.", "°C": [200, 300, 400], "forward": {"rev-vdW-DF2_zero_point_change_to_the_top_eV": -0.19, "rev-vdW-DF2_prefactor_over_the_top_at_300_°C_per_s": "2.6e+13", "log10_rate_constant_per_s": {"rev-vdW-DF2": [6.4, 7.7, 8.7], "r²SCAN+rVV10": [7.8, 8.9, 9.7], "optB88-vdW": [7.5, 8.7, 9.5], "RPBE": [5.4, 6.9, 8.0], "range": [2.4, 2.0, 1.7], "range_without_RPBE": [1.4, 1.2, 1.0]}}, "from_the_gas": {"about": "Of an ideal gas that is trapped at every collision, and then either leaves or takes this step, on 15 sites a nm². It assumes a free way to where the path begins, which may be a ready hole in the layer, so the real chance may be orders of magnitude lower.", "collisions_per_site_and_s_at_10_Pa": [5900.0, 5300.0, 4900.0], "log10_chance_per_collision_if_the_way_in_is_free": {"rev-vdW-DF2": [0.0, 0.0, 0.0], "r²SCAN+rVV10": [0.0, 0.0, -0.1], "optB88-vdW": [0.0, 0.0, 0.0], "RPBE": [-10.7, -9.7, -8.9], "range": [10.7, 9.7, 8.9], "range_without_RPBE": [0.0, 0.0, 0.1]}}}, "in_rev-vdW-DF2": {"apart": {"NiCp2*": "C to 1 Si (×2)", "H*": "H to 1 Si"}, "along_the_path": {"before": {"eV_against_the_top_on_the_structures_mesh": -0.29, "parting_C14–H15_Å": 1.15, "bonded": "C to 1 Si"}, "top": {"eV_against_the_top_on_the_structures_mesh": 0.0, "parting_C14–H15_Å": 1.56, "bonded": "C to 1 Si; H to 1 Si"}, "after": {"eV_against_the_top_on_the_structures_mesh": -0.33, "parting_C14–H15_Å": 2.51, "bonded": "C to 1 Si; H to 1 Si"}}, "at_the_top": {"bonds_to_the_slab_Å": {"C14–Si(s)": [1.93], "H15–Si(s)": [1.65]}, "own_bonds_Å": {"Ni1–C2": 2.08, "Ni1–C4": 2.13, "C2–C4": 1.43, "Ni1–C6": 2.18, "C4–C6": 1.43, "Ni1–C8": 2.19, "C6–C8": 1.43, "Ni1–C10": 2.12, "C2–C10": 1.43, "C8–C10": 1.43, "Ni1–C12": 2.15, "C12–C14": 1.46, "Ni1–C16": 2.17, "C14–C16": 1.46, "Ni1–C18": 2.06, "C16–C18": 1.42, "Ni1–C20": 2.06, "C12–C20": 1.42, "C18–C20": 1.44}, "bader_charge_e": -0.8, "bader_charges_e": {"Ni1": 0.67, "C2": -0.13, "C4": -0.11, "C6": -0.1, "C8": -0.1, "C10": -0.11, "C12": -0.1, "C14": -0.65, "C16": -0.1, "C18": -0.11, "C20": -0.11}, "work_function_eV": {"the_layer_alone": 4.02, "with_it": 3.59}, "moment_of_the_cell_μB": 1.21, "wavenumbers_cm-1": "816i 39 53 60 62 77 127 130 204 224 228 246 271 289 363 416 512 563 574 591 712 761 765 782 785 797 801 805 818 824 848 863 875 896 992 993 999 1022 1024 1032 1036 1109 1111 1127 1158 1244 1247 1307 1314 1327 1381 1386 1406 1410 3096 3100 3115 3122 3124 3129 3138 3139 3151", "to_the_nearest_spectators_Å": ["C2–H(l) 2.61", "C18–H(l) 2.95"], "structure_Å": "Ni1 0.00 0.00 3.77; C2 1.67 -1.10 3.20; H3 1.85 -1.27 2.14; C4 2.12 0.03 3.94; H5 2.73 0.85 3.55; C6 1.59 -0.08 5.27; H7 1.73 0.64 6.07; C8 0.83 -1.28 5.34; H9 0.28 -1.63 6.21; C10 0.87 -1.91 4.07; H11 0.37 -2.84 3.79; C12 -1.90 -0.25 2.80; H13 -2.40 -1.21 2.62; C14 -1.18 0.51 1.78; H15 -2.38 1.20 1.07; C16 -0.62 1.64 2.50; H17 0.06 2.38 2.07; C18 -1.17 1.69 3.81; H19 -1.01 2.48 4.54; C20 -1.98 0.51 3.99; H21 -2.54 0.25 4.88; Si(s) -0.59 -0.17 0.07; Si(s) -3.44 1.44 -0.17; H(l) 4.07 -1.71 2.41; H(l) -2.05 4.38 2.94"}}, "doubts": ["The barrier to getting through the layer from the gas has no estimate here, and may be what limits this step."], "run_times": ["a search for a fragment's layers with the learned potential PET-MAD (200 atoms): 3,803 s on 16 vCPUs (AMD EPYC).", "anneals by molecular dynamics, and relaxations with a learned potential, and not DFT (140 atoms): 135 s on one shared H100.", "relaxations with a learned potential, and not DFT (140 atoms): 2 s on one shared H100.", "rev-vdW-DF2 relaxation of a slab in our DFT code, 4 runs (140 atoms): 130 to 193 s each on 16 vCPUs (AMD EPYC).", "rev-vdW-DF2 single point on a slab in our DFT code, with a search for lower electronic states, 2 runs (140 atoms): 164 to 699 s each on 16 vCPUs (AMD EPYC, Intel Xeon).", "a search for a fragment's poses with the learned potential PET-MAD (141 atoms): 1,757 s on 16 vCPUs (AMD EPYC).", "a search for a step's saddles with the learned potential PET-MAD, 2 runs (141 to 161 atoms): 2,102 to 2,347 s each on 16 vCPUs (AMD EPYC, Intel Xeon).", "a search for a fragment's poses among spectators with the learned potential PET-MAD (161 atoms): 1,095 s on 16 vCPUs (Intel Xeon).", "rev-vdW-DF2 search for a saddle and its ends in our DFT code, with the learned potential PET-MAD choosing the steps (161 atoms): 5,237 s on 16 vCPUs (Intel Xeon).", "r²SCAN+rVV10 single point on a slab in our DFT code, with a search for lower electronic states (140 atoms): 223 s on 16 vCPUs (AMD EPYC).", "optB88-vdW single point on a slab in our DFT code, with a search for lower electronic states (140 atoms): 82 s on 16 vCPUs (AMD EPYC).", "RPBE single point on a slab in our DFT code, with a search for lower electronic states (140 atoms): 72 s on 16 vCPUs (AMD EPYC).", "rev-vdW-DF2 single point on a slab in our DFT code, with a search for lower electronic states (161 atoms): 380 s on 32 vCPUs (AMD EPYC).", "r²SCAN+rVV10 single point on a slab in our DFT code, with a search for lower electronic states (161 atoms): 908 s on 32 vCPUs (Intel Xeon).", "optB88-vdW single point on a slab in our DFT code, with a search for lower electronic states (161 atoms): 307 s on 32 vCPUs (AMD EPYC).", "RPBE single point on a slab in our DFT code, with a search for lower electronic states (161 atoms): 262 s on 32 vCPUs (AMD EPYC).", "rev-vdW-DF2 force constants of an adsorbate by finite differences in our DFT code, 4 runs (161 atoms): 1,690 to 2,480 s each on 16 vCPUs (AMD EPYC, Intel Xeon)."]}